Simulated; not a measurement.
{"formula": "LuAm2TaO6", "space_group": "P2_1/c", "property": "altermagnetism and spin splitting", "method": {"name": "r²SCAN", "program": "dft", "known_error": "Its classing of a given order agreed with a second analysis for all 137 antiferromagnets in our tests, so it is as sure as the calculated order and structure."}, "notes": ["The values leave out spin–orbit coupling.", "The remaining notes are on the crystal's structure and ground state.", "Rough estimates, from structures that learned potentials relaxed, put some other structures of this formula higher, and DFT didn't calculate them.", "Nearly all the compounds of Am from which the hull is built are copies of like elements' compounds, so a missing competing phase is likelier than usual.", "A partly filled 5f shell has several states in r²SCAN, and a calculation can end in one that is up to 0.1 eV per atom above the lowest, with another gap and another ranking of the magnetic orders. In our tests against measurement, r²SCAN bound trivalent americium too weakly, by about 0.8 eV for each Am atom, and tetravalent by 0.4. So it can make americium divalent where it really isn't.", "The moments on americium are the spins alone, without the orbital moment. In trivalent americium, the usual kind, the orbital moment cancels the spin, so americium may really have no moment.", "r²SCAN puts the filled 5f levels of americium too high and the empty ones too low, so the real gap may be much wider than r²SCAN's, as it was by 1.5 to 2 eV in our tests of three dioxides.", "The ground state's two gaps alone don't show whether spin–orbit coupling has inverted the bands.", "With spin–orbit coupling a gap in r²SCAN is usually too narrow, unless the bands are inverted, so it needn't be nearer the real one than the gap without.", "r²SCAN can choose the wrong magnetic order, or give one to a crystal that really has none."], "values": {"is_altermagnet": false, "largest_spin_moment_within_a_sphere_μB": 6.11, "best_other_order_less_best_altermagnet_meV_per_magnetic_atom": -13}, "structure": {"cell": {"a": 5.75, "b": 5.841, "c": 9.956, "beta": 124.94}, "sites": [["Lu", "2a", 0, 0, 0], ["Am", "4e", 0.2644, 0.0431, 0.7503], ["Ta", "2d", 0.5, 0, 0.5], ["O", "4e", 0.1731, 0.0225, 0.263], ["O", "4e", 0.2732, 0.7037, 0.0467], ["O", "4e", 0.3499, 0.226, 0.0504]], "relaxed_in": "r²SCAN", "starting_structure": "a guess, made by putting other elements into another crystal's structure, with its cell estimated from like compounds, by learned potentials and a fit to DFT's volumes"}, "ground_state": {"method": "r²SCAN", "program": "dft", "energy_above_hull_meV_per_atom": 0, "magnetic_order": "antiferromagnetic"}, "notes_on_the_results": {"notes": ["In the calculated order, spins are opposed in all of the Am–Am pairs at 3.99 Å and in all at 4.11 Å. The real crystal's pattern can be another.", "It isn't an altermagnet, since an inversion takes one spin's atoms to the other's, which makes the two spins' bands the same at every k-point. Of the orders that were searched, the best altermagnet lies 13 meV per Am higher. That compares the best order of each sort on the structure and k-points of the search's rougher runs, and so leaves out what each gains by relaxing."]}}